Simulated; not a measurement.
{"formula": "RbNa2NpI6", "space_group": "R3", "property": "magnetic ground state among collinear orders", "method": {"name": "r²SCAN+U (U = 1 eV on Np)", "program": "dft", "known_error": "Our tests don't give its error for the magnetic order of a compound of Np or Pu, and it can choose the wrong order, or give one to a crystal that really has none."}, "notes": ["The moments are spins alone, and a site's is that within a sphere whose radius is about 0.4 of its atom's shortest bond.", "The values with spin–orbit coupling rest on a further run, with no atom moved and the spins started along c. All the others leave it out. A small change in an actinide's spin doesn't show that the coupling matters little.", "The moments on neptunium are the spins alone, without the orbital moment, which opposes the spin and is usually as large or larger. The real moments on neptunium, and their order, may be quite different, or they may vanish."], "caution": "Some of these results are doubtful; see the notes after them.", "structure": {"cell": {"a": 8.211, "c": 22.736}, "sites": [["Rb", "3a", 0, 0, 0], ["Na", "3a", 0, 0, 0.1934], ["Na", "3a", 0, 0, 0.7071], ["Np", "3a", 0, 0, 0.5191], ["I", "9b", 0.009, 0.3376, 0.1128], ["I", "9b", 0.0758, 0.7293, 0.2746]], "relaxed_in": "r²SCAN+U (U = 1 eV on Np)", "starting_structure": "a calculated one from the Alexandria database"}, "values": {"magnetic_order": "ferromagnetic", "kind_of_order_is_decided_in_this_method": false, "net_moment_μB_per_formula_unit": 4.0, "magnetisation_T": 0.11, "site_moments_μB": {"Np": 3.87}, "with_spin_orbit": {"sizes_of_spin_moments_μB": {"Np": 3.75}, "net_spin_moment_μB_per_formula_unit": 3.89}, "without_it_on_the_same_k_points": {"sizes_of_spin_moments_μB": {"Np": 3.87}, "net_spin_moment_μB_per_formula_unit": 4.0}, "list_of_orders": [{"order": "parallel spins", "energy_meV_per_magnetic_atom": 0}, {"order": "spins opposed in 2/3 of the Np–Np pairs at 8.21 Å and 2/3 at 8.94 Å", "energy_meV_per_magnetic_atom": 0.1}, {"order": "spins opposed in 2/3 of the Np–Np pairs at 8.21 Å and 1/3 at 8.94 Å", "energy_meV_per_magnetic_atom": 0.1}, {"order": "spins opposed in none of the Np–Np pairs at 8.21 Å and all at 8.94 Å", "energy_meV_per_magnetic_atom": 0.1}]}, "ground_state": {"method": "r²SCAN+U", "program": "dft", "energy_above_hull_meV_per_atom": 28}, "notes_on_the_results": {"notes": ["By their coarse meshes of k-points, the list's energies can be several meV off.", "The magnetic order is undecided, since the lowest states are too close to rank with confidence. One of them has opposed spins and no net moment, and the values are for another. The spins lie 8.2 Å or more apart and hardly couple, so they would be paramagnetic at all but the lowest temperatures.", "This is the lowest state found from four collinear starts. The list's distances and energies, per Np, are from rougher runs with fewer k-points, on the structure relaxed from parallel spins. With the full k-points, and relaxed only where that promised a gain, the best other state lies 0.1 meV per Np higher. The gap depends on the order: in r²SCAN+U and on the same k-points, another state, with opposed spins and no net moment, has a gap that is 0.06 eV wider.", "The electrons with a U may settle in several states, and this is the lowest that a search found in this cell."]}}